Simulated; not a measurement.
{"formula": "Mg2SnO4", "space_group": "P4_122", "property": "piezoelectric response", "method": {"name": "r²SCAN, from the Berry phases and stresses of strained cells, the Born charges and the vibrations at Γ, at 0 K", "program": "dft", "known_error": "In our tests of r²SCAN on three crystals like wurtzite, d₃₃ was 2 to 20% from the measured one, and a soft crystal's coefficients, or those whose electrons' and atoms' parts largely cancel, can be much further off."}, "notes": ["The coefficients are the independent ones of one domain, in Voigt's notation, with x along a and y in the plane of a and b. e is for a held strain, and d for a free crystal.", "The values leave out spin–orbit coupling.", "The remaining notes are on the crystal's structure and ground state.", "The gap in r²SCAN is typically 20 to 30% too narrow, by our tests."], "caution": "Some of these results are doubtful; see the notes after them.", "values": {"largest_longitudinal_e_C_per_m2": 0.0, "largest_longitudinal_d_pC_per_N": 0.0, "largest_shear_d_pC_per_N": 0.1, "size_of_hydrostatic_d_pC_per_N": 0.0, "largest_longitudinal_g_mV_m_per_N": 0.0, "largest_thickness_coupling_k2_percent": 0.0, "largest_shear_thickness_coupling_k2_percent": 0.0, "largest_clamped_film_e31f_C_per_m2": 0.01, "largest_harvesting_figure_GPa": 0.0, "e_C_per_m2": {"e14": 0.01}, "d_pC_per_N": {"d14": 0.1}, "elastic_constants_GPa": {"C11": 259, "C12": 68.5, "C13": 113, "C33": 216, "C44": 96.9, "C66": 51.7}}, "structure": {"cell": {"a": 6.113, "c": 8.635}, "sites": [["Mg", "4a", 0, 0.2326, 0], ["Mg", "4c", 0.251, 0.251, 0.375], ["Sn", "4b", 0.5, 0.2343, 0], ["O", "8d", 0.0132, 0.2532, 0.7578], ["O", "8d", 0.2552, 0.4782, 0.9905]], "relaxed_in": "r²SCAN", "starting_structure": "a calculated one from the Alexandria database"}, "ground_state": {"method": "r²SCAN", "program": "dft", "energy_above_hull_meV_per_atom": 0, "magnetic_order": "none"}, "notes_on_the_results": {"notes": ["Its symmetry allows a shear response alone, and no longitudinal one. Of e₁₄, +0.01 comes from the electrons with the atoms held, and 0.00 from the atoms' shifts.", "A plate's most nearly longitudinal thickness vibration has a coupling k² of under 0.1%, however the plate is cut. A shear thickness vibration's k² is under 0.1% in any cut.", "In a film that its substrate holds in the plane, the transverse coefficient e₃₁,f, which is the charge on its faces for a stretch in the plane, is up to 0.01 C/m² in size, with the film's normal along (x, y, z) = (0.37, 0.93, 0.10). The harvesting figure e₃₁,f²/ε is under 0.1 GPa.", "The largest shear coefficient of any cut is 0.1 pC/N in size, with the field along any direction normal to c, and the shear in the plane normal to the field. The crystal isn't polar, so an equal pressure on all sides gives no polarisation.", "No total e here reaches 0.1 C/m², and two programs' values can differ by 0.02 C/m², so e and the figures that follow from it are rough."]}, "run_times": {"this_property": ["r²SCAN DFPT Γ-point phonons, permittivity and Born charges with their ground state (28 atoms, 36 k-points, further k-points of its own for the field's response): 95 s on 16 vCPUs (AMD EPYC).", "r²SCAN single point with Berry-phase polarisation, 5 runs (28 atoms, 48 k-points): 76 s to 1.9 min each on 4 vCPUs (AMD EPYC), summing to 7.9 min.", "Together these used 57 vCPU-minutes."]}}